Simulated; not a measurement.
{"series": "The resistance of grain boundaries in TaC (rock salt): the misorientation of the (111) twin, on other planes through [1-10]", "what_changes": "the plane's inclination to (111). A member keeps its usual name, which may be another description of the same boundary.", "about": "These values are gathered from the members' own records, and the series may have further members that aren't given here. A pair of members is compared in the methods that have both. The methods disagree on it if two put it in opposite orders, each by more than any stated margin, and it's otherwise too close to tell if one is within that margin. Signs are counted likewise. A percentage is null where the mean size is within the margin. Agreement between methods doesn't show that they're right.", "quantities": [{"quantity": "the specific resistance at 300 K, in fΩ m²", "methods_and_checks": ["Landauer transmission from plane-wave DFT, in r²SCAN, PBEsol, LAK (the meta-GGA of Lebeda, Aschebrock and Kümmel) and PBEsol+SOC (with spin–orbit coupling), across one flat, ordered boundary that r²SCAN relaxed from potentials' proposals. The resistance leaves out the perfect crystals' ballistic one. We found no usable measurement of the resistance of a boundary or fault in such a compound. On elemental metals' clean boundaries this method missed its lab check, as in earlier studies, since real polycrystals resisted up to several times as much."], "members": [{"member": "Σ3 (111)[1-10] symmetric tilt boundary, at 0.0°", "note": "In the transmission's longer slab r²SCAN leaves a force of 0.27 eV/Å on a relaxed atom.", "r²SCAN": 0.813, "PBEsol": 0.783, "LAK": 0.811, "PBEsol+SOC": 0.774}, {"member": "Σ3 (110)/(114)[1-10] asymmetric tilt boundary, at 35.3°", "note": "In the transmission's longer slab r²SCAN leaves a force of 0.43 eV/Å on a relaxed atom.", "r²SCAN": 1.63, "PBEsol": 1.58, "LAK": 1.64, "PBEsol+SOC": 1.59}, {"member": "Σ3 (55-1)/(117)[1-10] asymmetric tilt boundary, at 43.3°", "note": "Few or none of the search's random starts led straight to this form, so a lower one may well exist. In the transmission's longer slab r²SCAN leaves a force of 0.37 eV/Å on a relaxed atom.", "r²SCAN": 1.74, "PBEsol": 1.7, "LAK": 1.73, "PBEsol+SOC": 1.71}, {"member": "Σ3 (22-1)/(001)[1-10] asymmetric tilt boundary, at 54.7°", "note": "In the transmission's longer slab r²SCAN leaves a force of 0.48 eV/Å on a relaxed atom.", "r²SCAN": 1.9, "PBEsol": 1.86, "LAK": 1.89, "PBEsol+SOC": 1.86}, {"member": "Σ3 (11-1)/(-1-15)[1-10] asymmetric tilt boundary, at 70.5°", "note": "In the transmission's longer slab r²SCAN leaves a force of 0.37 eV/Å on a relaxed atom.", "r²SCAN": 2.79, "PBEsol": 2.69, "LAK": 2.83, "PBEsol+SOC": 2.66}, {"member": "Σ3 (112)[1-10] symmetric tilt boundary, at 90.0°", "note": "In the transmission's longer slab r²SCAN leaves a force of 0.27 eV/Å on a relaxed atom.", "r²SCAN": 1.57, "PBEsol": 1.56, "LAK": 1.53, "PBEsol+SOC": 1.55}], "agreement": {"margin": 0.02, "all methods": {"on_each_member's_sign": {"agree": 6, "disagree": 0}, "on_each_pair's_order": {"agree": 14, "disagree": 0, "too_close_to_tell": 1}}, "PBEsol against r²SCAN": {"on_each_member's_sign": {"agree": 6, "disagree": 0}, "on_each_pair's_order": {"agree": 14, "disagree": 0, "too_close_to_tell": 1}, "mean_difference": -0.045, "mean_absolute_difference_as_percent_of_the_mean_size": 2.6, "mean_absolute_difference_in_changes_between_members_as_percent_of_their_mean_size": 4.6}, "LAK against r²SCAN": {"on_each_member's_sign": {"agree": 6, "disagree": 0}, "on_each_pair's_order": {"agree": 15, "disagree": 0}, "mean_difference": -0.002, "mean_absolute_difference_as_percent_of_the_mean_size": 1.1, "mean_absolute_difference_in_changes_between_members_as_percent_of_their_mean_size": 4.3}, "PBEsol+SOC against r²SCAN": {"on_each_member's_sign": {"agree": 6, "disagree": 0}, "on_each_pair's_order": {"agree": 15, "disagree": 0}, "mean_difference": -0.0498, "mean_absolute_difference_as_percent_of_the_mean_size": 2.9, "mean_absolute_difference_in_changes_between_members_as_percent_of_their_mean_size": 5.3}}}]}